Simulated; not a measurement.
{"step": "SiHI* → SiH* + I*", "face": "tetragonal MoSi₂(110)", "about": "Part of a network of reactions for the thermal atomic layer deposition of MoSi2 on itself. The slab was cut from the crystal at rev-vdW-DF2's lattice (a = 3.215, c = 7.867 Å), and is 6.8 Å thick, with its lowest 50% of atoms held and Mo and Si outermost. In rev-vdW-DF2 its surface energy is 8% above that of the lowest face that was tried, (112), at chemical potentials midway between those of the film's equilibria with its two neighbouring solids. In rev-vdW-DF2's tests of this slab with Cl, CO and an adatom, a finer k-mesh than the energies' moved an energy of adsorption by up to 0.005 eV (0.2%), a wider cell (where the site was the same) by 0.007 eV (0.3%), and more held layers by 0.04 eV (2.1%), where the percentages are of those energies' mean size. The film is taken to be this form of the crystal, though it may grow in another, or be amorphous.", "method": "Plane-wave PAW DFT in our DFT code. rev-vdW-DF2 made the structures and vibrations, from starts that learned potentials proposed, and r²SCAN+rVV10, optB88-vdW and RPBE are single points on those structures. optB88-vdW is close kin to rev-vdW-DF2, so their agreement shows little, and RPBE has no dispersion, so it binds large fragments too weakly. A star marks what is adsorbed. Each fragment is alone in its cell on a clean face, where a film that grows is crowded and rough. Energies are electronic, with no zero-point energy unless they say so. The slab is Mo28Si56, with its lowest 42 atoms held, in a cell of 1.25 nm² by 22.5 Å, with a dipole correction. Its k-mesh is 2×2 shifted for structures and 3×3 for energies, which are extrapolated from a Gaussian smearing of 0.2 eV. Each energy had a search for lower electronic states. rev-vdW-DF2's also tested for a magnet, and the other methods have spin only where it found one. Wavenumbers are with the slab held still, so by the reduced mass the stretch of a bond to one of its atoms is too low, by up to about half where that atom is much the lighter. Reactants and products are each at their lowest found, and apart, from runs that aren't among those timed here. Atoms count as bonded within 1.22 times the sum of their covalent radii plus 0.1 Å, and hollows of different stacking aren't told apart.", "search": "The learned potential PET-MAD began 18 scans and 40 guesses with the bonds half made, and refined the lowest, which it also tried at 24 other places. Another learned potential climbed from 32 copies of the lowest tops. DFT tried 2 of the lowest paths, and a lower one may exist. Moves between sites and conformers are taken to be faster than the step. One calculator jumped between all these structures, which is the likely cause of any warning on its trajectory's energy.", "known_errors": ["Against 15 barriers of small molecules on Ru, Rh, Ir and NiAl, derived from measurements (three are those of functionals that match molecular beams, one of them RPBE), the mean absolute error was 0.41 eV (46% of the mean size) in rev-vdW-DF2, 0.50 (55%) in r²SCAN+rVV10, 0.35 (39%) in optB88-vdW and 0.16 (18%) in RPBE. On average rev-vdW-DF2 put the 7 from the gas 0.56 eV (77%) too low, the 5 splittings on the surface 0.29 eV (31%) too low and the 3 recombinations 0.28 eV (22%) too high. In rev-vdW-DF2, 29 differences between them of over 0.2 eV (0.87 on average) were 58% off, and 86% had the right sign. So rev-vdW-DF2 missed our pass mark (0.2 eV and 25%, with differences under 50% off and 85% right in sign). RPBE met it. Trends between faces are barely tested. No measured case had a halogen, a precursor or a large ligand, or was on Mo or a silicide.", "A random 162 steps were searched again on PET-MAD alone, about three times as hard and from another seed. In rev-vdW-DF2 its top was over 0.1 eV lower (about 14% of a typical barrier) in 24, and that much higher in 11. Only 10 of the lower ones were converged saddles that lead to the products, and those were at most 0.5 eV lower.", "As a test of the program alone, VASP made r²SCAN+rVV10 single points on the same structures for 1099 steps of smaller fragments without spin. Its barriers differed from our DFT code's by a mean 0.004 eV (0.6% of their mean size), and by at most 0.03."], "outcome": "The top is a saddle that was converged on DFT's forces, with a negative curvature along its mode. DFT relaxations from its two sides gave the structures before and after it. Those could stop at 0.05 eV/Å, so either may be a shelf and no true minimum. The saddle's mode hardly changes the reacting Si–I distance, so it's mainly another motion, such as a turn, a slide or an approach to the slab.", "top_above_the_reactants_eV": {"rev-vdW-DF2": 0.17, "r²SCAN+rVV10": 0.12, "optB88-vdW": 0.18, "RPBE": 0.12, "range": "0.06 eV, 41% of their mean size (0.06 eV without RPBE)"}, "reaction_energy_eV": {"rev-vdW-DF2": -0.47, "r²SCAN+rVV10": -0.62, "optB88-vdW": -0.49, "RPBE": -0.55, "range": "0.15 eV, 28% of their mean size (0.15 eV without RPBE)", "signs": "agree"}, "rates": {"about": "By transition-state theory, at kT/h over the highest in free energy of the top and the two sides, with no tunnelling, diffusion or count of equivalent paths. Where two fragments meet, a constant is per site, and is to be multiplied by both coverages. The adsorbate's atoms vibrate harmonically on a rigid slab, with imaginary modes and those under 50 cm⁻¹ raised to that, which understates the entropy of what is loosely bound.", "°C": [200, 300, 400], "forward": {"rev-vdW-DF2_zero_point_change_to_the_top_eV": 0.0, "rev-vdW-DF2_prefactor_over_the_top_at_300_°C_per_s": "1.6e+12", "log10_rate_constant_per_s": {"rev-vdW-DF2": [10.4, 10.7, 10.9], "r²SCAN+rVV10": [10.9, 11.1, 11.3], "optB88-vdW": [10.3, 10.7, 10.9], "RPBE": [10.9, 11.2, 11.3], "range": [0.6, 0.5, 0.4], "range_without_RPBE": [0.6, 0.4, 0.4]}}, "backward": {"rev-vdW-DF2_zero_point_change_to_the_top_eV": -0.01, "rev-vdW-DF2_prefactor_over_the_top_at_300_°C_per_s": "1.8e+12", "log10_rate_constant_per_s": {"rev-vdW-DF2": [5.5, 6.7, 7.5], "r²SCAN+rVV10": [4.4, 5.8, 6.8], "optB88-vdW": [5.2, 6.5, 7.3], "RPBE": [5.1, 6.4, 7.3], "range": [1.1, 0.9, 0.7], "range_without_RPBE": [1.1, 0.9, 0.7]}}}, "in_rev-vdW-DF2": {"apart": {"SiHI*": "Si to 1 Mo and 2 Si; I to 1 Mo", "I*": "I to 1 Mo", "SiH*": "Si to 2 Mo and 2 Si"}, "along_the_path": {"before": {"eV_against_the_top_on_the_structures_mesh": -0.17, "parting_Si1–I3_Å": 2.82, "bonded": "Si to 1 Mo and 2 Si; I to 1 Mo"}, "top": {"eV_against_the_top_on_the_structures_mesh": 0.0, "parting_Si1–I3_Å": 2.74, "bonded": "Si to 1 Mo and 2 Si; I to 1 Mo"}, "after": {"eV_against_the_top_on_the_structures_mesh": -0.43, "parting_Si1–I3_Å": 3.64, "bonded": "Si to 2 Mo and 2 Si; I to 1 Mo and 1 Si"}}, "at_the_top": {"bonds_to_the_slab_Å": {"Si1–Si(s)": [2.29, 2.57], "Si1–Mo(s)": [2.63], "I3–Mo(s)": [2.92]}, "own_bonds_Å": {"Si1–H2": 1.51, "Si1–I3": 2.74}, "bader_charge_e": -0.29, "bader_charges_e": {"Si1": 0.71, "H2": -0.6, "I3": -0.39}, "work_function_eV": {"clean": 4.45, "with_it": 4.59}, "d_band_centre_of_the_bonded_atoms_when_clean_eV": -0.11, "largest_move_of_a_slab_atom_Å": 0.2, "wavenumbers_cm-1": "61i 36 87 142 189 301 334 657 2029", "structure_Å": "Si1 0.00 0.00 1.85; H2 -0.80 0.37 3.07; I3 0.28 -2.54 2.84; Si(s) 1.57 -0.79 -0.04; Si(s) -1.25 -0.33 -0.05; Mo(s) 0.65 1.71 -0.04; Mo(s) -0.21 -2.75 -0.04"}}, "run_times": ["a search for a fragment's poses with the learned potential PET-MAD (87 atoms): 236 s on 16 vCPUs (Intel Xeon).", "a search for a step's saddles with the learned potential PET-MAD (87 atoms): 589 s on 16 vCPUs (Intel Xeon).", "rev-vdW-DF2 search for a saddle and its ends in our DFT code, with the learned potential PET-MAD choosing the steps (87 atoms): 495 s on 16 vCPUs (AMD EPYC).", "rev-vdW-DF2 relaxation of a slab in our DFT code (84 atoms): 23 s on 16 vCPUs (AMD EPYC).", "rev-vdW-DF2 single point on a slab in our DFT code, with a search for lower electronic states, 3 runs (84 to 87 atoms): 35 to 480 s each on 16 vCPUs (AMD EPYC, Intel Xeon).", "r²SCAN+rVV10 single point on a slab in our DFT code, with a search for lower electronic states, 2 runs (84 to 87 atoms): 251 to 360 s each on 16 vCPUs (Intel Xeon).", "optB88-vdW single point on a slab in our DFT code, with a search for lower electronic states, 2 runs (84 to 87 atoms): 63 to 92 s each on 16 vCPUs (Intel Xeon).", "RPBE single point on a slab in our DFT code, with a search for lower electronic states, 2 runs (84 to 87 atoms): 59 to 101 s each on 16 vCPUs (AMD EPYC, Intel Xeon).", "searches for saddles and their ends with a learned potential, and not DFT (87 atoms): 46 s on one shared H100.", "rev-vdW-DF2 force constants of an adsorbate by finite differences in our DFT code (87 atoms): 352 s on 16 vCPUs (Intel Xeon)."]}